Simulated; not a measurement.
{"formula": "CdTe", "space_group": "P6_3mc", "property": "point defect", "of": {"defect": "Y on Cd's site"}, "method": {"name": "r²SCAN+rVV10 supercell at one k-point, searched from several starting structures in PBEsol, corrected for its size, and set against HSE06's band edges", "program": "VASP 6.6.1, with our DFT code for the band edges and the permittivity, and pydefect 0.10.1 for the correction", "known_error": "Twenty donors' levels were 0.15 eV from measured ones on average, but the seven deeper than 0.1 eV were 0.4 off and the worst 1.4; formation energies were 0.5 eV off for Schottky and Frenkel pairs, nearly all in halides, and a like calculation of neutral oxygen vacancies was 0.8 eV off."}, "notes": ["Charges from +1 to −1 were calculated, in a supercell of 48 atoms whose images lie 11.9 Å apart. There, at one mean-value k-point, away from Γ, VASP relaxed nine defect structures with PBEsol, and then, with r²SCAN+rVV10, the best at each charge that the defect held. A relaxation stops, often at its first step in the second functional, once it is predicted to gain under 4 meV more in the first or 8 meV in the second, and that gain is counted. One that runs out of steps may have up to 50 meV left. The size correction (after Kumagai and Oba) uses a static permittivity of 10.0 to 10.4 by axis.", "Only the nearest neighbours are listed, so longer bonds may be left out.", "The remaining notes are on the crystal's structure and ground state.", "The gap in r²SCAN+rVV10 is typically 20 to 30% too narrow, by our tests.", "With spin–orbit coupling a gap in r²SCAN+rVV10 is usually too narrow, so it needn't be nearer the real one than the gap without."], "caution": "Some of these results are doubtful; see the notes after them.", "values": {"host_band_gap_eV": 1.61, "stable_charges": [1, 0], "transition_levels": [{"charges": "+1/0", "above_valence_band_eV": 1.6, "below_conduction_band_eV": 0.02, "kind": "shallow donor"}], "formation_energy_with_fermi_level_at_valence_band_top_eV": {"+1": 0.01, "0": 1.61, "-1": 3.8}, "formation_energy_with_fermi_level_in_mid_gap_eV": 0.82, "growth_for_these_energies": {"favours_the_defect": "most", "chemical_potentials_from_elements_at_0_K_eV": {"Y": -2.67, "Cd": 0.0}, "in_equilibrium_with": ["elemental Cd", "solid Y₂Te₃ from the Materials Project"]}}, "structure": {"cell": {"a": 4.605, "c": 7.55}, "sites": [["Cd", "2b", "1/3", "2/3", 0], ["Te", "2b", "1/3", "2/3", 0.3742]], "relaxed_in": "r²SCAN+rVV10", "starting_structure": "a calculated one from the Materials Project"}, "ground_state": {"method": "r²SCAN+rVV10", "program": "our DFT code", "energy_above_hull_meV_per_atom": 0, "magnetic_order": "none"}, "notes_on_the_results": {"notes": ["Aligned by the mean electrostatic potential, HSE06's valence-band top lies 0.22 eV below r²SCAN+rVV10's, and its conduction-band bottom 0.18 eV above r²SCAN+rVV10's, whose gap is 1.21 eV with the supercell's settings. These values leave out spin–orbit coupling, which narrows the ground state's gap by 0.26 eV. Unless it is said below, a deep level stays put while those edges move, so its depth changes by that edge's shift.", "The level (+1/0) is shallow: no deeper state of its electron was found by a search that began in PBEsol, and a hydrogen-like model with a calculated band mass of 0.11 free-electron masses binds it by roughly 0.015 eV. No negative state was found to be stable in the gap (though the crossing (+1/−1) lies only 0.28 eV inside the conduction band).", "At a charge of +1, it has 4 Te at 2.94 Å, where Cd had 4 Te at 2.82 Å.", "At a charge of −1 it or the atoms near it can rearrange, but the best such structure that was found misses being stable by 0.58 eV where it comes nearest: it has 4 Te at 2.95 to 3.05 Å and 1 Cd at 3.00 Å, where Cd had 4 Te at 2.82 Å, and one Cd atom has moved 2.2 Å towards the defect's site.", "At a charge of −1 the extra electrons spread widely from each of the search's usual starting structures that settled in PBEsol, whose conduction band lies too low. So four distorted starting structures were relaxed again at a k-point where that band lies 0.49 eV higher. The lowest structure that kept those electrons localised was relaxed in r²SCAN+rVV10 at the usual k-point, and kept them there too.", "Another form of this crystal is 3 meV per atom lower, so this one may be unstable to a distortion that this supercell can't hold."]}, "run_times": {"this_property": ["Our DFT code, r²SCAN single point, 2 runs (4 atoms): 6 s (75 k-points) and 7 s (320 k-points) on 4 vCPUs (AMD EPYC).", "Our DFT code, r²SCAN single point with band energies, 3 runs (4 atoms): from 6 s (75 k-points, bands at 3 k-points) to 10 s (75 k-points, bands at 60 k-points) on 4 vCPUs, summing to 22 s.", "Our DFT code, HSE06 single point (4 atoms, 144 k-points): 20 s on 16 vCPUs (AMD EPYC).", "Our DFT code, r²SCAN DFPT Γ-point phonons, permittivity and Born charges with their ground state (4 atoms, 196 k-points, 600-point k-mesh for the density and further k-points of its own for the field's response): 91 s on 4 vCPUs (AMD EPYC).", "pydefect, finite-size charge corrections, 10 runs: 2 to 3 s each on 4 vCPUs, summing to 26 s.", "Its runs, timed or not, include those on the perfect crystal, and any on an element, but not those behind its hull of competing phases."]}}